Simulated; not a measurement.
{"formula": "BaMnO3", "space_group": "P6_3/mmc", "property": "the electronic and static permittivities, Born charges and optical vibrations at Γ", "method": {"name": "the dielectric response, starting from the crystal as relaxed in HSEsol", "program": "our DFT code", "as_run": ["Our DFT code calculated the response to a field and the vibrations at Γ by perturbation theory in HSEsol, for the relaxed crystal, in its magnetic order and averaged over that order's domains. The force constants come from a coarser k-mesh than usual, on which soft polar vibrations come out too soft."], "in_general": "Perturbation theory gives the electronic permittivity and, except in most magnets, the Born charges. Where it can't take the ground state's functional, another stands in. Harmonic vibrations give the ions' part. Against measurements, r²SCAN's electronic permittivity was typically 5% off (HSE06's 2%), at worst 31% high or 66% low, and the top frequency 3%. Across 120 crystals, r²SCAN's static permittivity was typically 4% off below 20, and 21% above. Our DFT code gives the electrons' response and force constants. A repeat uses VASP. Our own scripts take slopes where runs give only forces or Berry phases, impose symmetry and sum rules, find the modes, and apply Gonze and Lee's formulas."}, "notes": ["Our DFT code calculated the response to a field and the vibrations at Γ by perturbation theory in HSEsol, for the relaxed crystal, in its magnetic order and averaged over that order's domains. The force constants come from a coarser k-mesh than usual, on which soft polar vibrations come out too soft."], "caution": "Some of these results are doubtful; see the notes after them.", "structure": {"cell": {"a": 5.64, "c": 4.77}, "sites": [["Ba", "2c", "1/3", "2/3", 0.25], ["Mn", "2a", 0, 0, 0], ["O", "6h", 0.852, 0.704, 0.25]], "relaxed_in": "HSEsol", "starting_structure": "a calculated one from the Materials Project"}, "values": {"electronic_permittivity": null, "static_permittivity": null, "refractive_index": null, "birefringence": null, "lowest_optical_vibration_at_Γ_in_cm⁻¹": null, "highest_vibration_at_Γ_without_the_longitudinal_shift_in_cm⁻¹": null, "highest_vibration_at_Γ_with_the_longitudinal_shift_in_cm⁻¹": null}, "notes_on_the_results": {"notes": ["This tool's values are printed only as calculated, and are too unsure to count as results. It has a soft vibration that may be polar, which may need a finer k-mesh than is used for a cell of this size.", "Electronic permittivity ε∞, with the ions held: 3.89 in the plane of a and b and 5.95 along c, with a mean of 4.57. Well below the gap and above the vibrations, the mean gives a refractive index of 2.139, and the birefringence is 0.467, with the higher index for a field along c.", "Born charges in e, as means over directions: Ba +3.00 (principal values +2.62, +3.18 and +3.18), Mn +3.53 (principal values +2.07, +2.07 and +6.45), O −2.17 (principal values −3.02, −2.20 and −1.30).", "The static permittivity is too unsure to count as a result. A polar vibration, at 5i cm⁻¹, is too near zero to tell whether the crystal would distort, since for such a vibration a real frequency under 60 cm⁻¹ can't be told from an imaginary one. From the electrons and the real vibrations alone, the static permittivity would be 12.7 in the plane of a and b and 17.5 along c, with a mean of 14.3.", "Optical vibrations at Γ, without the longitudinal shift, run from 5i to 704 cm⁻¹, and number 27. The lowest one's kinetic energy is 43% Ba, 29% Mn and 28% O, and the highest one's 100% O. With the field that a long polar wave brings, the highest frequency in any direction is 723 cm⁻¹, and that vibration's kinetic energy is 67% O and 33% Mn."], "on_the_method": {"caveats": ["This tool's values are printed only as calculated, and are too unsure to count as results. It has a soft vibration that may be polar, which may need a finer k-mesh than is used for a cell of this size.", "The static permittivity is too unsure to count as a result. A polar vibration, at 5i cm⁻¹, is too near zero to tell whether the crystal would distort, since for such a vibration a real frequency under 60 cm⁻¹ can't be told from an imaginary one."]}}, "run_times": {"this_calculation": ["Our DFT code, HSEsol DFPT Γ-point phonons with their ground state (20 atoms, 18 k-points, spin-polarised): 45 min on 32 vCPUs (Intel Xeon).", "Our DFT code, HSEsol single point (20 atoms, 18 k-points, spin-polarised): 71 s on 16 vCPUs (AMD EPYC).", "Our DFT code, HSEsol DFPT permittivity and Born charges with their ground state, 2 runs (20 atoms, spin-polarised): 17 min (64 k-points) and 18 min (18 k-points) on 32 vCPUs.", "Together these used 43 vCPU-hours."]}}